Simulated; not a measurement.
{"formula": "BaC2O2N2", "space_group": "R-3c", "property": "infrared spectrum", "method": {"name": "r²SCAN, from the harmonic vibrations at Γ and the Born charges", "program": "dft", "known_error": "In our tests of r²SCAN on 200 measured infrared and Raman lines of 41 crystals, half of the frequencies were within 1.6% and nine in ten within 7%, soft ones worst, but no intensity was compared with a measurement."}, "notes": ["By symmetry, the optical modes are 10A1g + 21Eg, seen in Raman spectra alone; 10A2u + 20Eu, seen in infrared spectra alone; and 10A1u + 11A2g, seen in neither.", "Only a few kinds of bond are examined in naming a mode's motion, so it may also stretch others.", "The lines are at their harmonic, transverse frequencies. Stability away from Γ wasn't calculated. Intensities are areas, averaged over directions and for a mole of the formula as it's written. A relative one has the largest as 100, and is null where symmetry forbids the line. Brackets give the direction of the field that is absorbed. Only the main shares of the kinetic energy are given.", "The remaining notes are on the crystal's structure and ground state.", "The gap in r²SCAN is typically 20 to 30% too narrow, by our tests."], "caution": "Some of these results are doubtful; see the notes after them.", "structure": {"cell": {"a": 7.101, "c": 40.674}, "sites": [["Ba", "6a", 0, 0, 0.25], ["Ba", "12c", 0, 0, 0.1498], ["C", "36f", 0.038, 0.2023, 0.4621], ["O", "36f", 0.0068, 0.2685, 0.703], ["N", "36f", 0.0391, 0.2107, 0.5385]], "relaxed_in": "r²SCAN", "starting_structure": "a calculated one from the Materials Project"}, "values": {"infrared_active_lines": 30, "strongest_line_cm-1": 1475, "its_intensity_km_per_mol": 2056, "total_intensity_km_per_mol": 5535, "highest_polar_longitudinal_frequency_cm-1": 1568, "lines": [{"frequency_cm-1": 30, "symmetry": "Eu (⊥ c)", "relative_intensity": 0, "raman_active": false, "kinetic_energy": "Ba 56%, O 18%"}, {"frequency_cm-1": 33, "symmetry": "Eg", "relative_intensity": null, "raman_active": true, "kinetic_energy": "Ba 75%"}, {"frequency_cm-1": 67, "symmetry": "A1u", "relative_intensity": null, "raman_active": false, "kinetic_energy": "Ba 63%"}, {"frequency_cm-1": 71, "symmetry": "Eu (⊥ c)", "relative_intensity": 0, "raman_active": false, "kinetic_energy": "Ba 84%"}, {"frequency_cm-1": 77, "symmetry": "A2g", "relative_intensity": null, "raman_active": false, "kinetic_energy": "Ba 96%"}, {"frequency_cm-1": 80, "symmetry": "Eg", "relative_intensity": null, "raman_active": true, "kinetic_energy": "Ba 49%, O 20%, N 17%"}, {"frequency_cm-1": 82, "symmetry": "A1g", "relative_intensity": null, "raman_active": true, "kinetic_energy": "Ba 96%"}, {"frequency_cm-1": 87, "symmetry": "Eg", "relative_intensity": null, "raman_active": true, "kinetic_energy": "Ba 40%, O 27%, N 19%"}, {"frequency_cm-1": 111, "symmetry": "A2g", "relative_intensity": null, "raman_active": false, "kinetic_energy": "Ba 75%"}, {"frequency_cm-1": 115, "symmetry": "Eg", "relative_intensity": null, "raman_active": true, "kinetic_energy": "Ba 37%, O 29%, N 23%"}, {"frequency_cm-1": 116, "symmetry": "A2u (∥ c)", "relative_intensity": 3, "raman_active": false, "kinetic_energy": "Ba 35%, N 32%, C 21%"}, {"frequency_cm-1": 120, "symmetry": "Eg", "relative_intensity": null, "raman_active": true, "kinetic_energy": "Ba 55%, O 19%, N 16%"}, {"frequency_cm-1": 128, "symmetry": "Eu (⊥ c)", "relative_intensity": 3, "raman_active": false, "kinetic_energy": "Ba 43%, O 27%, N 16%"}, {"frequency_cm-1": 130, "symmetry": "Eu (⊥ c)", "relative_intensity": 9, "raman_active": false, "kinetic_energy": "Ba 39%, O 30%, N 17%"}, {"frequency_cm-1": 130, "symmetry": "A2u (∥ c)", "relative_intensity": 0, "raman_active": false, "kinetic_energy": "Ba 82%"}, {"frequency_cm-1": 140, "symmetry": "A2g", "relative_intensity": null, "raman_active": false, "kinetic_energy": "O 55%, N 22%, C 18%", "motion": "turns C₃O₃N₃ groups"}, {"frequency_cm-1": 143, "symmetry": "A1g", "relative_intensity": null, "raman_active": true, "kinetic_energy": "O 54%, N 23%, C 19%", "motion": "turns C₃O₃N₃ groups"}, {"frequency_cm-1": 149, "symmetry": "Eg", "relative_intensity": null, "raman_active": true, "kinetic_energy": "N 38%, O 25%, Ba 21%"}, {"frequency_cm-1": 155, "symmetry": "A1u", "relative_intensity": null, "raman_active": false, "kinetic_energy": "Ba 34%, N 34%, C 23%"}, {"frequency_cm-1": 163, "symmetry": "Eg", "relative_intensity": null, "raman_active": true, "kinetic_energy": "N 40%, O 24%, Ba 21%"}, {"frequency_cm-1": 179, "symmetry": "Eu (⊥ c)", "relative_intensity": 0, "raman_active": false, "kinetic_energy": "N 44%, O 37%, C 16%", "motion": "turns C₃O₃N₃ groups"}, {"frequency_cm-1": 189, "symmetry": "A2u (∥ c)", "relative_intensity": 0, "raman_active": false, "kinetic_energy": "O 50%, N 19%, Ba 17%", "motion": "turns C₃O₃N₃ groups"}, {"frequency_cm-1": 189, "symmetry": "A1u", "relative_intensity": null, "raman_active": false, "kinetic_energy": "O 56%, N 26%, C 17%", "motion": "turns C₃O₃N₃ groups"}, {"frequency_cm-1": 191, "symmetry": "Eu (⊥ c)", "relative_intensity": 3, "raman_active": false, "kinetic_energy": "N 38%, O 37%, C 16%", "motion": "turns C₃O₃N₃ groups"}, {"frequency_cm-1": 193, "symmetry": "A1g", "relative_intensity": null, "raman_active": true, "kinetic_energy": "N 51%, C 28%, O 19%"}, {"frequency_cm-1": 199, "symmetry": "A2g", "relative_intensity": null, "raman_active": false, "kinetic_energy": "N 50%, C 24%"}, {"frequency_cm-1": 225, "symmetry": "Eu (⊥ c)", "relative_intensity": 0, "raman_active": false, "kinetic_energy": "O 49%, N 47%", "motion": "bends C₃O₃N₃ groups"}, {"frequency_cm-1": 234, "symmetry": "Eu (⊥ c)", "relative_intensity": 0, "raman_active": false, "kinetic_energy": "N 64%, O 35%", "motion": "bends C₃O₃N₃ groups"}, {"frequency_cm-1": 250, "symmetry": "Eg", "relative_intensity": null, "raman_active": true, "kinetic_energy": "O 54%, N 44%", "motion": "bends C₃O₃N₃ groups"}, {"frequency_cm-1": 257, "symmetry": "Eg", "relative_intensity": null, "raman_active": true, "kinetic_energy": "N 52%, O 47%", "motion": "bends C₃O₃N₃ groups"}, {"frequency_cm-1": 280, "symmetry": "A2u (∥ c)", "relative_intensity": 5, "raman_active": false, "kinetic_energy": "O 75%, N 19%", "motion": "bends C₃O₃N₃ groups"}, {"frequency_cm-1": 309, "symmetry": "A2g", "relative_intensity": null, "raman_active": false, "kinetic_energy": "O 79%", "motion": "bends C₃O₃N₃ groups"}, {"frequency_cm-1": 313, "symmetry": "A1g", "relative_intensity": null, "raman_active": true, "kinetic_energy": "O 86%", "motion": "bends C₃O₃N₃ groups"}, {"frequency_cm-1": 323, "symmetry": "A1u", "relative_intensity": null, "raman_active": false, "kinetic_energy": "O 84%", "motion": "bends C₃O₃N₃ groups"}, {"frequency_cm-1": 472, "symmetry": "Eu (⊥ c)", "relative_intensity": 0, "raman_active": false, "kinetic_energy": "O 84%", "motion": "bends C₃O₃N₃ groups"}, {"frequency_cm-1": 473, "symmetry": "Eg", "relative_intensity": null, "raman_active": true, "kinetic_energy": "O 84%", "motion": "bends C₃O₃N₃ groups"}, {"frequency_cm-1": 474, "symmetry": "Eu (⊥ c)", "relative_intensity": 1, "raman_active": false, "kinetic_energy": "O 85%", "motion": "bends C₃O₃N₃ groups"}, {"frequency_cm-1": 475, "symmetry": "Eg", "relative_intensity": null, "raman_active": true, "kinetic_energy": "O 85%", "motion": "bends C₃O₃N₃ groups"}, {"frequency_cm-1": 603, "symmetry": "Eu (⊥ c)", "relative_intensity": 0, "raman_active": false, "kinetic_energy": "N 44%, O 32%, C 24%", "motion": "bends C₃O₃N₃ groups"}, {"frequency_cm-1": 603, "symmetry": "Eg", "relative_intensity": null, "raman_active": true, "kinetic_energy": "N 45%, O 32%, C 23%", "motion": "bends C₃O₃N₃ groups"}, {"frequency_cm-1": 604, "symmetry": "Eu (⊥ c)", "relative_intensity": 1, "raman_active": false, "kinetic_energy": "N 44%, O 32%, C 24%", "motion": "bends C₃O₃N₃ groups"}, {"frequency_cm-1": 604, "symmetry": "Eg", "relative_intensity": null, "raman_active": true, "kinetic_energy": "N 44%, O 32%, C 24%", "motion": "bends C₃O₃N₃ groups"}, {"frequency_cm-1": 715, "symmetry": "A2u (∥ c)", "relative_intensity": 0, "raman_active": false, "kinetic_energy": "O 74%, C 22%", "motion": "bends C₃O₃N₃ groups"}, {"frequency_cm-1": 716, "symmetry": "A1u", "relative_intensity": null, "raman_active": false, "kinetic_energy": "O 74%, C 23%", "motion": "bends C₃O₃N₃ groups"}, {"frequency_cm-1": 718, "symmetry": "A2g", "relative_intensity": null, "raman_active": false, "kinetic_energy": "O 74%, C 23%", "motion": "bends C₃O₃N₃ groups"}, {"frequency_cm-1": 718, "symmetry": "A1g", "relative_intensity": null, "raman_active": true, "kinetic_energy": "O 73%, C 23%", "motion": "bends C₃O₃N₃ groups"}, {"frequency_cm-1": 745, "symmetry": "A2g", "relative_intensity": null, "raman_active": false, "kinetic_energy": "C 37%, O 36%, N 27%", "motion": "bends C₃O₃N₃ groups"}, {"frequency_cm-1": 747, "symmetry": "A1g", "relative_intensity": null, "raman_active": true, "kinetic_energy": "O 37%, C 37%, N 27%", "motion": "bends C₃O₃N₃ groups"}, {"frequency_cm-1": 749, "symmetry": "A2u (∥ c)", "relative_intensity": 0, "raman_active": false, "kinetic_energy": "C 37%, O 36%, N 27%", "motion": "bends C₃O₃N₃ groups"}, {"frequency_cm-1": 752, "symmetry": "A1u", "relative_intensity": null, "raman_active": false, "kinetic_energy": "O 37%, C 37%, N 26%", "motion": "bends C₃O₃N₃ groups"}, {"frequency_cm-1": 800, "symmetry": "Eg", "relative_intensity": null, "raman_active": true, "kinetic_energy": "C 85%", "motion": "bends C₃O₃N₃ groups"}, {"frequency_cm-1": 801, "symmetry": "Eg", "relative_intensity": null, "raman_active": true, "kinetic_energy": "C 84%", "motion": "bends C₃O₃N₃ groups"}, {"frequency_cm-1": 807, "symmetry": "Eu (⊥ c)", "relative_intensity": 0, "raman_active": false, "kinetic_energy": "C 84%", "motion": "bends C₃O₃N₃ groups"}, {"frequency_cm-1": 809, "symmetry": "Eu (⊥ c)", "relative_intensity": 0, "raman_active": false, "kinetic_energy": "C 84%", "motion": "bends C₃O₃N₃ groups"}, {"frequency_cm-1": 833, "symmetry": "A2u (∥ c)", "relative_intensity": 4, "raman_active": false, "kinetic_energy": "C 65%, N 32%", "motion": "bends C₃O₃N₃ groups"}, {"frequency_cm-1": 843, "symmetry": "A1u", "relative_intensity": null, "raman_active": false, "kinetic_energy": "C 64%, N 32%", "motion": "bends C₃O₃N₃ groups"}, {"frequency_cm-1": 849, "symmetry": "A1g", "relative_intensity": null, "raman_active": true, "kinetic_energy": "C 65%, N 32%", "motion": "bends C₃O₃N₃ groups"}, {"frequency_cm-1": 849, "symmetry": "A2g", "relative_intensity": null, "raman_active": false, "kinetic_energy": "C 65%, N 32%", "motion": "bends C₃O₃N₃ groups"}, {"frequency_cm-1": 975, "symmetry": "A2g", "relative_intensity": null, "raman_active": false, "kinetic_energy": "N 98%", "motion": "stretches C–N symmetrically"}, {"frequency_cm-1": 975, "symmetry": "A2u (∥ c)", "relative_intensity": 0, "raman_active": false, "kinetic_energy": "N 98%", "motion": "stretches C–N symmetrically"}, {"frequency_cm-1": 976, "symmetry": "A1g", "relative_intensity": null, "raman_active": true, "kinetic_energy": "N 98%", "motion": "stretches C–N symmetrically"}, {"frequency_cm-1": 977, "symmetry": "A1u", "relative_intensity": null, "raman_active": false, "kinetic_energy": "N 98%", "motion": "stretches C–N symmetrically"}, {"frequency_cm-1": 1134, "symmetry": "Eg", "relative_intensity": null, "raman_active": true, "kinetic_energy": "N 63%, O 26%", "motion": "stretches C–N"}, {"frequency_cm-1": 1134, "symmetry": "Eg", "relative_intensity": null, "raman_active": true, "kinetic_energy": "N 63%, O 27%", "motion": "stretches C–N"}, {"frequency_cm-1": 1134, "symmetry": "Eu (⊥ c)", "relative_intensity": 11, "raman_active": false, "kinetic_energy": "N 64%, O 26%", "motion": "stretches C–N"}, {"frequency_cm-1": 1135, "symmetry": "Eu (⊥ c)", "relative_intensity": 0, "raman_active": false, "kinetic_energy": "N 64%, O 26%", "motion": "stretches C–N"}, {"frequency_cm-1": 1244, "symmetry": "A2g", "relative_intensity": null, "raman_active": false, "kinetic_energy": "N 53%, C 47%", "motion": "stretches C–N antisymmetrically"}, {"frequency_cm-1": 1244, "symmetry": "A1g", "relative_intensity": null, "raman_active": true, "kinetic_energy": "N 53%, C 47%", "motion": "stretches C–N antisymmetrically"}, {"frequency_cm-1": 1244, "symmetry": "A2u (∥ c)", "relative_intensity": 0, "raman_active": false, "kinetic_energy": "N 53%, C 47%", "motion": "stretches C–N antisymmetrically"}, {"frequency_cm-1": 1244, "symmetry": "A1u", "relative_intensity": null, "raman_active": false, "kinetic_energy": "N 53%, C 47%", "motion": "stretches C–N antisymmetrically"}, {"frequency_cm-1": 1411, "symmetry": "Eu (⊥ c)", "relative_intensity": 93, "raman_active": false, "kinetic_energy": "C 72%, O 19%", "motion": "stretches C–O"}, {"frequency_cm-1": 1416, "symmetry": "Eu (⊥ c)", "relative_intensity": 31, "raman_active": false, "kinetic_energy": "C 73%, O 19%", "motion": "stretches C–O"}, {"frequency_cm-1": 1420, "symmetry": "Eg", "relative_intensity": null, "raman_active": true, "kinetic_energy": "C 70%, O 16%", "motion": "stretches C–O"}, {"frequency_cm-1": 1425, "symmetry": "Eg", "relative_intensity": null, "raman_active": true, "kinetic_energy": "C 71%, O 17%", "motion": "stretches C–O"}, {"frequency_cm-1": 1462, "symmetry": "Eg", "relative_intensity": null, "raman_active": true, "kinetic_energy": "C 64%, N 32%", "motion": "stretches C–N"}, {"frequency_cm-1": 1470, "symmetry": "Eg", "relative_intensity": null, "raman_active": true, "kinetic_energy": "C 65%, N 31%", "motion": "stretches C–N"}, {"frequency_cm-1": 1475, "symmetry": "Eu (⊥ c)", "relative_intensity": 100, "raman_active": false, "kinetic_energy": "C 63%, N 36%", "motion": "stretches C–N"}, {"frequency_cm-1": 1483, "symmetry": "Eu (⊥ c)", "relative_intensity": 0, "raman_active": false, "kinetic_energy": "C 64%, N 35%", "motion": "stretches C–N"}, {"frequency_cm-1": 1541, "symmetry": "A2u (∥ c)", "relative_intensity": 0, "raman_active": false, "kinetic_energy": "C 79%, O 21%", "motion": "stretches C–O"}, {"frequency_cm-1": 1546, "symmetry": "A2g", "relative_intensity": null, "raman_active": false, "kinetic_energy": "C 78%, O 21%", "motion": "stretches C–O"}, {"frequency_cm-1": 1553, "symmetry": "A1u", "relative_intensity": null, "raman_active": false, "kinetic_energy": "C 78%, O 21%", "motion": "stretches C–O"}, {"frequency_cm-1": 1556, "symmetry": "A1g", "relative_intensity": null, "raman_active": true, "kinetic_energy": "C 78%, O 21%", "motion": "stretches C–O"}]}, "ground_state": {"method": "r²SCAN", "program": "dft", "energy_above_hull_meV_per_atom": 0, "magnetic_order": "none"}, "notes_on_the_results": {"notes": ["The second strongest line, at 1411 cm⁻¹, is 93% as strong as the strongest, so a small error could make them change places.", "The Born charges, as means over directions and each element's atoms, are 2.81 for Ba, 1.93 for C, −1.81 for O and −1.52 for N. A line's dipole needn't follow from the mean Born charges, since their principal values run from 2.14 to 3.35 for Ba, from 0.33 to 3.40 for C, from −3.09 to −0.99 for O and from −2.64 to −0.52 for N.", "The remaining notes are on the crystal's structure and ground state.", "An estimate puts this formula's other structure higher. It rests on a stored DFT result in the DFT code's r²SCAN+rVV10, shifted by a fit to the scale of the DFT code's r²SCAN. Only the shift depends on a structure that a learned potential relaxed."]}, "run_times": {"this_property": ["r²SCAN DFPT Γ-point phonons, permittivity and Born charges with their ground state (42 atoms, 25 k-points, further k-points of its own for the field's response): 99 s on 16 vCPUs (AMD EPYC)."]}}